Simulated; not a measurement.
{"film": "amorphous In–Zn oxide (In:Zn = 1:1)", "defect": "an oxygen vacancy", "method": "Plane-wave PAW DFT in VASP 6.6.1, with the potentials In_d, Ga_d_GW, Zn, O and H, at 450 eV, in a periodic amorphous cell of about 72 metal atoms, made self-consistent at the one k-point (¼, ¼, ¼). Each run begins with a rough one in PBEsol, which in a charged cell gives a BRMIX warning, as it starts from neutral atoms. Every run is a single point at a structure that r²SCAN relaxed in our DFT code, in a cell that a learned potential had quenched. A defect's structure is a minimum from a search about one site. It needn't be the lowest there, nor its charge the stable one. The cell has one defect for about 100 O, and a uniform background cancels any charge. Its O are matched to the perfect film's by the least movement, which also names any vacant site, and a distance from the defect is from the nearest of that site and its H. The O K edge is the absorption of X-rays by one O's 1s electron, in the dipole approximation, as the mean of three polarisations. The cell is made self-consistent, without spin, with a whole 1s electron or half of one taken from that O and from the cell, in the meta-GGA r²SCAN or LAK. With that density held, the empty levels are found at four special k-points. A line's energy is its level, plus the cost in total energy of the whole hole in the same functional, plus one constant for each method, which puts crystalline ZnO's highest peak at 537.6 eV, the median of seven published spectra, which span 1.1 eV. Lines are Gaussians, 1 eV wide at half height, and there are no vibrations or excitations of a second electron. Everything is for 528 to 548 eV. The edge is where the cross-section first reaches 0.25 Mb, the mean energy is weighted by it, and a peak is a maximum that stands out by 3% of the highest. An initial-state shift is the depth of r²SCAN's 1s level with no hole, less the mean in the perfect cell. For that, the levels of the half of the atoms that lie furthest from the defect are aligned with the perfect cell's. The O is the hydroxyl's, or at a vacancy the one within 4 Å whose level the vacancy changes most, up or down. It's compared with the O at the same site of the perfect film. A film's spectrum would be the mean over all its O. The initial-state shifts aren't corrected for the charged defect's periodic images or background. In, Ga and Zn count as bonded to O within 2.65, 2.35 and 2.5 Å, and to H within 2.45, 2.2 and 2.25, and H to O within 1.3.", "film's_making": "The film is modelled by 7 cubic, periodic and stoichiometric cells of 162 atoms, with no surface and no hydrogen of their own. A learned potential cooled each from a melt, at 10 K/ps from 1,900 to 700 K, at no pressure. 5 more of this film's cells were dropped for beginning to crystallise. r²SCAN relaxed the cells to zero pressure, though a cube keeps a shear stress of about 1 GPa, and aged them: it put a vacancy (neutral, and +2) or a proton at each O, or a hydride beside each metal atom, relaxed, undid that and relaxed again, and kept any form that was over 0.04 eV lower with no O–O or metal–metal bond. A wider search can still find lower ones. A sputtered or ALD film isn't made so, and its structure may differ.", "known_errors": "At three sites in r²SCAN with a whole hole, a 3×3×3 mesh in place of the four k-points changed the cross-section by 1% on average, and moved the edge and peaks by at most 0.1 eV, though a faint peak can come or go. No larger cell was tried, and no second code has repeated a spectrum.", "lab_check": "Six measured peaks of crystalline β-Ga₂O₃, In₂O₃ and Mg(OH)₂ were compared with our nearest ones. On the scale that we had fixed beforehand, from the highest peaks of ZnO and MgO, r²SCAN's with a whole hole were 1.0 eV off on average, or 30% of the peaks' spacing, which misses our bar of 15%. That matched different peaks of MgO, so after seeing the spectra we set the scale here on ZnO alone. On it the miss is 0.5 eV (15%) with a whole hole in either functional, which is no fresh test. Half a hole does as well on the oxides, but gives no separate first peak in the hydroxide. The heights weren't checked, and we found no measured spectrum of a film like these or of a defect.", "series": "O K edges: oxygen vacancies in amorphous In–Zn oxide (In:Zn = 1:1)", "cell": {"name": "cell 2, site 75", "atoms_with_no_defect": "In36 Zn36 O90", "side_Å": 12.77, "film's_density_g/cm³": 6.32}, "charge": "+2", "metals_about_the_vacant_site_in_the_perfect_film": "In3Zn", "atoms_within_4_Å_of_the_defect_or_described_below,_by_their_numbers_in_this_cell,_xyz_in_Å": "the vacant site: 0.00 0.00 0.00; Zn 64: -0.53 1.20 -1.60; O 112: -1.94 0.00 -0.97; In 20: -2.09 -0.03 1.15; O 77: 1.44 1.66 -1.24; In 14: 1.16 -2.23 -0.49; In 7: 2.37 1.14 0.54; O 155: 2.46 -0.97 0.67; Zn 58: 1.02 -1.00 2.37; O 156: -1.13 1.78 1.80; O 104: 0.26 -2.57 1.37; O 158: 1.60 -1.14 -2.28; O 159: 1.68 0.91 2.51; O 90: -0.78 -2.74 -1.44; O 109: -0.94 -0.77 2.98; Zn 45: -0.86 3.12 0.60; O 91: -1.23 2.97 -1.27; Zn 55: -0.02 -1.56 -3.17; O 86: -0.03 1.21 -3.46; Zn 41: 1.94 0.84 -3.07; O 82: -2.95 -1.98 1.26", "O": "atom 77", "is": "the most changed O within 4 Å", "neighbours_(and_how_many_O_each_metal_has)": "Zn at 2.06 Å (4 O), Zn at 2.07 Å (5 O), In at 2.07 Å (5 O), In at 2.19 Å (5 O)", "from_the_defect_Å": 2.52, "in_the_perfect_film": "Zn at 1.98 Å (5 O), Zn at 2.05 Å (4 O), In at 2.08 Å (6 O), In at 2.11 Å (5 O)", "moved_from_there_Å": 0.43, "initial-state_shift_in_r²SCAN_eV": 0.28, "of_which_the_change_from_the_perfect_film_eV": 0.5, "absorption_in_the_perfect_film": {"cross-section_in_Mb_at_every_0.5_eV_from_528_eV": {"r²SCAN, whole hole": "0.00 0.00 0.00 0.00 0.01 0.02 0.06 0.13 0.24 0.44 0.69 0.75 0.68 0.65 0.70 0.72 0.62 0.66 0.85 0.96 1.03 1.10 1.01 0.84 0.71 0.60 0.50 0.47 0.45 0.37 0.32 0.28 0.25 0.27 0.29 0.28 0.29 0.31 0.31 0.32 0.35", "r²SCAN, half a hole": "0.00 0.00 0.00 0.01 0.03 0.06 0.10 0.16 0.26 0.46 0.67 0.76 0.71 0.68 0.72 0.66 0.61 0.73 0.84 0.94 1.14 1.28 1.23 1.11 0.99 0.84 0.73 0.69 0.59 0.49 0.41 0.33 0.32 0.35 0.35 0.35 0.35 0.35 0.34 0.36 0.40", "LAK, whole hole": "0.00 0.00 0.00 0.00 0.01 0.03 0.07 0.14 0.25 0.44 0.66 0.70 0.66 0.66 0.71 0.68 0.57 0.64 0.82 0.93 1.00 1.07 0.96 0.79 0.68 0.57 0.48 0.45 0.44 0.37 0.32 0.28 0.25 0.26 0.28 0.28 0.29 0.30 0.31 0.32 0.35"}, "peaks_in_eV_(and_Mb)": {"r²SCAN, whole hole": "533.3 (0.75), 535.3 (0.73), 538.5 (1.10)", "r²SCAN, half a hole": "533.5 (0.76), 535.0 (0.72), 538.6 (1.28)", "LAK, whole hole": "533.3 (0.71), 535.2 (0.71), 538.4 (1.07)"}, "edge_eV": {"r²SCAN, whole hole": 532.04, "r²SCAN, half a hole": 531.95, "LAK, whole hole": 532.01}, "mean_energy_eV": {"r²SCAN, whole hole": 538.59, "r²SCAN, half a hole": 538.87, "LAK, whole hole": 538.58}}, "absorption_with_the_defect": {"cross-section_in_Mb_at_every_0.5_eV_from_528_eV": {"r²SCAN, whole hole": "0.00 0.00 0.00 0.00 0.01 0.03 0.10 0.21 0.35 0.56 0.79 0.92 0.99 1.06 1.02 0.81 0.60 0.56 0.63 0.68 0.69 0.72 0.68 0.56 0.45 0.41 0.39 0.38 0.41 0.43 0.41 0.39 0.38 0.35 0.35 0.37 0.41 0.42 0.39 0.39 0.41", "r²SCAN, half a hole": "0.00 0.00 0.00 0.01 0.03 0.07 0.15 0.25 0.37 0.54 0.72 0.92 1.07 1.19 1.18 0.93 0.73 0.74 0.78 0.80 0.86 0.89 0.85 0.69 0.57 0.50 0.47 0.49 0.51 0.51 0.51 0.49 0.43 0.41 0.43 0.46 0.47 0.43 0.41 0.45 0.48", "LAK, whole hole": "0.00 0.00 0.00 0.00 0.01 0.05 0.12 0.24 0.37 0.55 0.76 0.88 0.99 1.08 1.01 0.77 0.56 0.54 0.59 0.63 0.65 0.69 0.65 0.53 0.43 0.39 0.38 0.37 0.39 0.41 0.41 0.40 0.38 0.35 0.34 0.37 0.40 0.41 0.38 0.38 0.41"}, "peaks_in_eV_(and_Mb)": {"r²SCAN, whole hole": "534.6 (1.06), 538.5 (0.72), 542.5 (0.43), 546.3 (0.43)", "r²SCAN, half a hole": "534.7 (1.21), 538.6 (0.89), 542.6 (0.51), 545.8 (0.47)", "LAK, whole hole": "534.6 (1.08), 538.5 (0.69), 542.6 (0.41), 546.3 (0.42)"}, "edge_eV": {"r²SCAN, whole hole": 531.66, "r²SCAN, half a hole": 531.51, "LAK, whole hole": 531.56}, "mean_energy_eV": {"r²SCAN, whole hole": 538.48, "r²SCAN, half a hole": 538.59, "LAK, whole hole": 538.45}}, "change_from_the_perfect_film_eV": {"edge": {"r²SCAN, whole hole": -0.38, "r²SCAN, half a hole": -0.43, "LAK, whole hole": -0.45}, "mean energy": {"r²SCAN, whole hole": -0.12, "r²SCAN, half a hole": -0.28, "LAK, whole hole": -0.14}}, "run_times": ["r²SCAN ground state, with core levels and field gradients, in VASP, 2 runs (161 to 162 atoms): 643 to 1,083 s each on 16 vCPUs (AMD EPYC, Intel Xeon).", "r²SCAN single point with a core hole, and its absorption at that density, in VASP, 2 runs (161 to 162 atoms): 1,169 to 2,024 s each on 16 vCPUs (AMD EPYC).", "r²SCAN single point with half a core hole, and its absorption at that density, in VASP, 2 runs (161 to 162 atoms): 1,779 to 2,269 s each on 16 vCPUs (AMD EPYC, Intel Xeon).", "LAK single point with a core hole, and its absorption at that density, in VASP, 2 runs (161 to 162 atoms): 2,341 to 2,473 s each on 16 vCPUs (AMD EPYC, Intel Xeon).", "LAK ground state, with core levels and field gradients, in VASP, 2 runs (161 to 162 atoms): 548 to 742 s each on 16 vCPUs (AMD EPYC, Intel Xeon)."]}